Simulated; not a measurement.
{"formula": "PrPtGa", "space_group": "Pnma", "property": "electric field gradients and quadrupole couplings", "method": {"name": "r²SCAN", "program": "our DFT code", "known_error": "These runs use's own PAW data, which differ from the ground state's."}, "notes": ["The gradients are for atoms at rest. Vzz is the tensor's principal value of largest size. A coupling is the size of eQVzz/h, for the isotope's tabulated quadrupole moment Q (Stone, IAEA, INDC(NDS)-0833, 2021).", "Spin–orbit coupling is left out, which can move the gradients at and beside Pt. In our tests it moved some heavy elements' by next to nothing, and Bi's in Bi₂Se₃ by over half.", "We haven't compared a gradient at Pt with measurement, so the known error doesn't cover it.", "In our tests on five metals of lanthanides with 4f in the core, each relaxed in both codes, our DFT code's and VASP's gradients at atoms other than the lanthanide and Pt differed by up to a quarter, and small ones and their asymmetries by more.", "Any hyperfine field from the 4f moments of Pr is left out.", "The remaining notes are on the crystal's structure and ground state.", "Pr is calculated as trivalent, with its 4f electrons held in the core, so their moment and levels are left out. Its PAW file is pslibrary's, regenerated with an added f projector that was set by agreement with VASP.", "The ground state's values with spin–orbit coupling are our DFT code's without it, plus the changes that VASP finds in r²SCAN, since our DFT code can't add it with our PAW files that hold 4f electrons in the core."], "caution": "Some of these results are doubtful; see the notes after them.", "values": {"sites": {"Pr": {"Vzz_1e21_V_per_m2": null}, "Pt": {"Vzz_1e21_V_per_m2": 27.1, "asymmetry": 0.18, "Vzz_axis": "at 81° to its shortest bond (to Ga)"}, "Ga": {"Vzz_1e21_V_per_m2": 5.6, "asymmetry": 0.27, "isotope": "69Ga", "quadrupole_coupling_size_MHz": 23.1, "highest_NQR_line_MHz": 11.7}}}, "structure": {"cell": {"a": 7.248, "b": 4.511, "c": 7.744}, "sites": [["Pr", "4c", 0.018, 0.25, 0.1973], ["Pt", "4c", 0.2881, 0.25, 0.9042], ["Ga", "4c", 0.1696, 0.25, 0.5771]], "relaxed_in": "r²SCAN", "starting_structure": "a calculated one from the Materials Project"}, "ground_state": {"method": "r²SCAN", "program": "our DFT code", "energy_above_hull_meV_per_atom": 0, "magnetic_order_without_4f_moments": "none"}, "notes_on_the_results": {"notes": ["In 10²¹ V/m², Vzz comes out as +4.68 (asymmetry 0.06) at Pr. That isn't given as a value, since the 4f electrons are frozen as a round shell, which leaves out their own gradient.", "By Löwdin's projections in our DFT code, Pt's d orbitals hold 8.97 electrons, and dxy + dx²−y² − (dxz + dyz)/2 − dz² is −0.01, with z along the axis of Vzz. These counts move charge from anions to cations, so they compare only between sites with like neighbours, and to about 0.03 electron. A positive imbalance makes Vzz more positive, but uneven p orbitals, which aren't counted, often outweigh it.", "The gradient at Pt is what is left of large parts that cancel.", "At Ga, a coarser mesh of k-points may change the gradient by up to a quarter, or by 0.04 × 10²¹ V/m² where it is small.", "The remaining notes are on the crystal's structure and ground state.", "Learned potentials relaxed some other structures of this formula and put them higher, and DFT didn't calculate them, so one may still be lower."]}, "run_times": {"this_property": ["Our DFT code, r²SCAN single point with electric field gradients (12 atoms, 720 k-points): 2.1 min on 4 vCPUs (Intel Xeon).", "Our DFT code, r²SCAN single point with electric field gradients on a coarser k-mesh as a check (12 atoms, 350 k-points): 21 s on 4 vCPUs (Intel Xeon).", "Our DFT code, r²SCAN single point (12 atoms, 350 k-points): 25 s on 16 vCPUs (AMD EPYC).", "Together these used 16 vCPU-minutes."]}}